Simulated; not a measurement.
{"formula": "BaYAlS4", "space_group": "P2_1/m", "property": "Raman spectrum", "method": {"name": "harmonic modes at Γ, from force constants by displacements in r²SCAN+rVV10, and Born charges and Raman tensors by perturbation theory in r²SCAN, with Placzek's formula for a powder's areas at 532 nm and 300 K, off resonance", "program": "The DFT code, with our own scripts for the modes, their symmetries and their areas", "known_error": "In our tests on 40 insulators, half of 110 measured Raman lines were met within 1.4%, and nine in ten within 7%; none of those crystals had an imaginary mode at Γ."}, "notes": ["Strongest means of largest area. Widths aren't calculated, and a narrow line may stand taller.", "Only a few kinds of bond are examined in naming a mode's motion, so it may also stretch others.", "The remaining notes are on the crystal's structure and ground state.", "The gap in r²SCAN+rVV10 is typically 20 to 30% too narrow, by our tests."], "caution": "Some of these results are doubtful; see the notes after them.", "structure": {"cell": {"a": 6.477, "b": 6.628, "c": 8.39, "beta": 107.9}, "sites": [["Ba", "2e", 0.2446, 0.25, 0.4375], ["Y", "2e", 0.2776, 0.25, 0.9478], ["Al", "2e", 0.7309, 0.25, 0.824], ["S", "2e", 0.9249, 0.25, 0.6473], ["S", "2e", 0.9456, 0.25, 0.0841], ["S", "4f", 0.4935, 0.505, 0.7812]], "relaxed_in": "r²SCAN+rVV10", "starting_structure": "a calculated one from the Alexandria database"}, "values": {"lines_allowed_by_symmetry": 21, "strongest_line_cm-1": null, "strongest_line_percent_of_area": null, "strongest_line_efficiency_1e-9_per_cm_per_sr": null, "total_efficiency_1e-9_per_cm_per_sr": null, "lines": [{"frequency_cm-1": 51, "symmetry": "Bg", "area_percent_of_strongest": null, "kinetic_energy_and_motion": "Y 42%, Ba 34%, S 23%"}, {"frequency_cm-1": 73, "symmetry": "Ag", "area_percent_of_strongest": null, "kinetic_energy_and_motion": "Ba 92%"}, {"frequency_cm-1": 81, "symmetry": "Bg", "area_percent_of_strongest": null, "kinetic_energy_and_motion": "Ba 62%, Y 22%"}, {"frequency_cm-1": 87, "symmetry": "Ag", "area_percent_of_strongest": null, "kinetic_energy_and_motion": "Ba 83%"}, {"frequency_cm-1": 109, "symmetry": "Ag", "area_percent_of_strongest": null, "kinetic_energy_and_motion": "Y 55%, S 32%"}, {"frequency_cm-1": 113, "symmetry": "Bg", "area_percent_of_strongest": null, "kinetic_energy_and_motion": "S 77%, Al 16%; shifts AlS₄ groups"}, {"frequency_cm-1": 122, "symmetry": "Ag", "area_percent_of_strongest": null, "kinetic_energy_and_motion": "Y 65%, S 23%"}, {"frequency_cm-1": 125, "symmetry": "Bg", "area_percent_of_strongest": null, "kinetic_energy_and_motion": "S 72%, Al 15%"}, {"frequency_cm-1": 168, "symmetry": "Ag", "area_percent_of_strongest": null, "kinetic_energy_and_motion": "S 71%, Y 23%; stretches Y–S"}, {"frequency_cm-1": 172, "symmetry": "Bg", "area_percent_of_strongest": null, "kinetic_energy_and_motion": "S 92%; turns AlS₄ groups"}, {"frequency_cm-1": 179, "symmetry": "Ag", "area_percent_of_strongest": null, "kinetic_energy_and_motion": "S 61%, Al 26%; shifts AlS₄ groups"}, {"frequency_cm-1": 200, "symmetry": "Ag", "area_percent_of_strongest": null, "kinetic_energy_and_motion": "S 70%, Y 18%; stretches Y–S"}, {"frequency_cm-1": 208, "symmetry": "Bg", "area_percent_of_strongest": null, "kinetic_energy_and_motion": "S 97%; bends AlS₄ groups"}, {"frequency_cm-1": 223, "symmetry": "Bg", "area_percent_of_strongest": null, "kinetic_energy_and_motion": "S 86%; bends AlS₄ groups"}, {"frequency_cm-1": 234, "symmetry": "Ag", "area_percent_of_strongest": null, "kinetic_energy_and_motion": "S 85%; bends AlS₄ groups"}, {"frequency_cm-1": 271, "symmetry": "Ag", "area_percent_of_strongest": null, "kinetic_energy_and_motion": "S 91%; bends AlS₄ groups"}, {"frequency_cm-1": 290, "symmetry": "Ag", "area_percent_of_strongest": null, "kinetic_energy_and_motion": "S 85%; bends AlS₄ groups"}, {"frequency_cm-1": 381, "symmetry": "Ag", "area_percent_of_strongest": null, "kinetic_energy_and_motion": "S 99%; stretches Al–S symmetrically"}, {"frequency_cm-1": 433, "symmetry": "Bg", "area_percent_of_strongest": null, "kinetic_energy_and_motion": "Al 59%, S 40%; stretches Al–S antisymmetrically"}, {"frequency_cm-1": 485, "symmetry": "Ag", "area_percent_of_strongest": null, "kinetic_energy_and_motion": "Al 61%, S 39%; stretches Al–S antisymmetrically"}, {"frequency_cm-1": 499, "symmetry": "Ag", "area_percent_of_strongest": null, "kinetic_energy_and_motion": "Al 63%, S 35%; stretches Al–S antisymmetrically"}], "optical_modes_by_where_symmetry_allows_them": {"Raman": "13Ag + 8Bg", "infrared": "7Au + 11Bu"}, "mean_electronic_permittivity": 5.04}, "ground_state": {"method": "r²SCAN+rVV10", "program": "dft", "energy_above_hull_meV_per_atom": 51, "magnetic_order": "none"}, "notes_on_the_results": {"notes": ["By the unsettled areas, the line of largest area, at 381 cm⁻¹ and of symmetry Ag, has an efficiency of 241 × 10⁻⁹ per cm and steradian, and 27% of the area of all the lines. Together, they have 903 × 10⁻⁹ per cm and steradian.", "No strongest line or area counts as a value, since the structure is unstable as calculated.", "In the vibration at 381 cm⁻¹, with the largest move of an atom taken as 0.1 Å, the first-order changes of length include +0.08 to +0.10 Å for Al–S (2.20 to 2.24 Å long, and changing most at 2.22), −0.02 to +0.03 Å for Y–S (2.73 to 2.83 Å long, and changing most at 2.82) and −0.10 to +0.02 Å for Ba–S (3.00 to 3.49 Å long, and changing most at 3.00).", "For the three strongest lines by the unsettled areas, the sites with at least 15% of the kinetic energy are: S3 (44%), S1 (28%) and S2 (27%) in the Ag line at 381 cm⁻¹; S2 (71%) in the Ag line at 234 cm⁻¹; Y (42%) and Ba (34%) in the Bg line at 51 cm⁻¹. An element's sites are numbered in the structure's order.", "With a least direct gap of only 2.38 eV in r²SCAN+rVV10, the Raman strengths are rough, and in our test a gap of 1.2 eV gave ZnO the wrong strongest line. They grow fast as a gap narrows, so any error in the gap shows in them, and a laser of 2.33 eV that is near the real gap, or above it, gives other strengths, by resonance.", "An imaginary frequency means that in r²SCAN+rVV10 the crystal would distort along that vibration. Moving the atoms along the vibration at 76i cm⁻¹ would lower the space group to P2_1.", "An imaginary mode, Au at 76i cm⁻¹, isn't Raman-active, and so isn't among the lines.", "Its harmonic spectrum, by frozen waves, has a mode of 76i cm⁻¹ at Γ, so the crystal may distort at 0 K, and all of this is for the undistorted structure."]}, "run_times": {"this_property": ["r²SCAN+rVV10 finite-difference Γ-point phonons with their ground state (14 atoms, 48 k-points): 2.1 min on 16 vCPUs (Intel Xeon).", "r²SCAN DFPT permittivity and Born charges with their ground state (14 atoms, 48 k-points, further k-points of its own for the field's response): 51 s on 16 vCPUs (Intel Xeon).", "r²SCAN DFPT Raman tensors and χ⁽²⁾ with their ground state (14 atoms, 48 k-points, further k-points of its own for the field's response): 3.1 min on 16 vCPUs (Intel Xeon).", "Together these used 97 vCPU-minutes."]}}